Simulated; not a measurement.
{"subject": "A step of wet etching: the Al–Sb bond of Al(OH)₂(H₂O)–SbH₂, attacked in water by H₃O⁺ (hydrolysis), with 3 further water molecules", "context": "The cluster is a free molecule that stands for one site of AlSb, with no lattice to hold it. A metal starts with at most four neighbours here, fewer than it has in many solids, and so may react far more easily than its film. Its levels include its uptake of water, which is taken to be fast, so they aren't like for like with a nonmetal's. It can take up only the case's own few waters, which it shares with any second metal, so it may still have too few. The etchant is met in acid baths. Clusters and etchants are crossed systematically, so this needn't be a workable etch, and one step's rate isn't a film's etch rate.", "cluster_smiles": "[OH][Al:1]([OH])(<-[OH2])[SbH2:2]", "etchant_smiles": "[OH3+:3]", "numbered_atoms": "1 is the centre, 2 leaves it, and 3 or an atom like it attacks. Protons on N, O, S and halogens are free to move, so the names are of the starting forms.", "total_charge": 1, "method": {"search": "A learned potential (OrbMol-v2), with a correction for the solvent that we fitted to DFT, searched at random for the complexes, intermediates and saddles, with protons passing directly or by way of the other molecules. It kept only paths on which the named etchant breaks the named bond, though a water may bind the centre too, and which leave the cluster's other bonds whole. So an attack by another of the molecules, on another bond or on a capping group may be faster. Most of that search ran on a quicker network that we taught to copy the potential, which then refined the lowest. A second search tried more of the waters on each metal, and other ways of sharing them and their protons, at the minima and saddles of the likelier paths, and a third did so again at those that then seemed to decide the barrier. DFT converged those that seemed clearly lower, and ωB97M-V chose among them. B3LYP-D4 binds each of a metal's ligands about 10 kJ/mol more weakly than ωB97M-V. That, and its liking for H₃O⁺, were then allowed for in choosing those forms, the paths and the side wells. All structures are closed shells, so no path by way of radicals, or of the solid's own electrons and holes, was searched.", "structures_and_vibrations": "B3LYP-D4 in PySCF, in a C-PCM continuum of water with SMD's radii (but at least 2 Å for metals), then converged the lowest candidates, followed each saddle downhill to both its ends by relaxations in short steps, and gave the vibrations, by differences of its forces. Its basis is def2-SVP on H to F, and def2-TZVP on heavier atoms without the main groups' f functions, with diffuse functions on N, chalcogens and halogens. Every structure, vibration and energy here is from DFT or beyond. ", "energies": "Final energies are single points by PySCF, in the def2-TZVPD basis with density fitting, in SMD's continuum of water at 25 °C, with SMD18's radii for Br and I and at least 2 Å for each metal. Elements past Kr have def2's scalar-relativistic core potentials, and there is no other relativity, no spin–orbit coupling and no counterpoise correction. The second continuum is C-PCM, with 1.2 times the van der Waals radii (1.32 Å for H, and at least 2.4 Å for metals) and no surface tensions. The values in a vacuum are on the same structures. There most ions with two or more negative charges don't bind their last electrons, which only the basis holds in. CCSD(T) is a composite estimate of its basis limit in a vacuum, with ωB97M-V's solvation energy added: Hartree–Fock in quadruple zeta, MP2's correlation extrapolated from triple and quadruple zeta (both by PySCF), and Psi4's DLPNO-CCSD(T) less its local MP2 in triple zeta, with its normal cut-offs, but for a tight one on pairs and looser ones on triples. The bases are jun-cc-pV(n+d)Z for H, B to F and Al to Cl, cc-pwCVnZ for the d block, and aug-cc-pwCVnZ less its highest diffuse shell for the heavier p block, with core potentials from Cu on. The d block's outer cores and the heavier p block's d shells are correlated, and other cores are frozen. On 14 small reactions of ours, the local approximation was 0.014 eV (0.6% of their mean size) from canonical CCSD(T) on average, and at most 0.04 eV (3%), and bound every complex a little too weakly.", "charges_and_bond_orders": "Charges, Wiberg's bond orders (both in intrinsic atomic orbitals) and frontier levels are ωB97M-V's in SMD. Atoms are numbered by their lines in that point's own structure, and angles are in degrees.", "free_energies": "A free energy adds to each method's energy the zero-point and thermal terms of a rigid rotor and harmonic oscillator, with Grimme's free-rotor entropy for soft modes, at 1 mol/L. Each state is the lowest arrangement that was found for it, with no symmetry number or entropy of conformers, so values are for one bond. Changes of conformer and of hydrogen bonds, the moves of protons away from an intermediate's centre or within the reactants' and products' complexes, and a metal's uptake of water are all taken to be fast.", "barriers_and_rates": "The barrier is the largest rise in free energy along the path, from the separate reactants, their complex, or any intermediate that is reached before that rise's top. B3LYP-D4, with estimated thermal terms, judges which minima off the path are so reached. But where such a minimum seemed deep enough to raise the barrier, and its way in lay within about 30 kJ/mol of that top, ωB97M-V at 25 °C settles it for all methods. Every method's barrier is along the path that is lowest by ωB97M-V, which needn't be its own lowest. Rates are Eyring's, with no tunnelling or recrossing. The continuum is that of pure water at 25 °C at every temperature, which is a rough stand-in for a hot or concentrated bath, and its own entropy is counted in the energy. Bringing molecules together costs a gas's entropy here, so a barrier from the separate reactants probably grows too fast with temperature, by roughly 15 kJ/mol in 100 K, and these rates give no reliable activation energy."}, "known_errors": "These calculations missed their check against measurements, in every method. On 31 measured rates of molecules in water, ωB97M-V's barriers are 13 kJ/mol (17%) off on average, which is over a hundredfold in rate. It orders 49 of 53 clearly different pairs of molecules' rates rightly, but its differences are about as far off as the measured ones are large. Against 19 etch rates of Si, Ge and their compounds, each taken as one site's barrier, it's 27 kJ/mol (30%) off, and orders only 16 of 21 clear pairs rightly, so it doesn't predict selectivities. Its 22 activation energies are 30 kJ/mol (51%) too low on average. No molecule tested an oxidation, fluoride's attack on Si, or any bond of Si or Ge but Si–O, and nothing tested HfO₂, ZrO₂, a low-k film or any III–V compound but AlN. For metals, ωB97M-V's barriers are 15 kJ/mol (29%) too low on average for eight exchanges on dissolved Al and Ga. Against nine etch rates of metals' oxides they are 44 (54%) too low, and order only 8 of 14 clear pairs rightly. Water's own path also runs in such a bath, so a barrier above water's doesn't mean that this etchant slows the step. In our own tests, three new searches in place of the one, with an earlier and less thorough way of following them up, moved 102 barriers by 4 kJ/mol (6%) on average, 13 of them by over 10, and by at most 26. Converging and vibrating the structures again in a triple-zeta basis on every atom moved 21 smaller cases' barriers by 1.2 kJ/mol (1.4%) on average, and by at most 4. The forces leave out the grid's response. Adding it, on a finer grid, moved 34 structures' free energies by 0.3 kJ/mol on average (0.4% of a typical barrier), and by at most 3.", "separate_reactants": {"about": "The zero of every level is the cluster alone at 1 mol/L, and the etchant together with its waters at 1 mol/L, each in the continuum. Its metal has taken up no more water there, so the other levels include any that it then binds.", "cluster": {"centre": "Al2", "centre's_charge": 1.28, "centre's_neighbours": [{"atoms": "Al2–Sb5", "group": "SbH₂, which leaves", "length_ang": 2.67, "bond_order": 0.86, "charge": -0.09}, {"atoms": "Al2–O1", "group": "OH", "length_ang": 1.747, "bond_order": 0.64, "charge": -0.99, "hydrogen_bonds_accepted": 0, "angle_from_the_leaving_atom": 115}, {"atoms": "Al2–O3", "group": "OH", "length_ang": 1.747, "bond_order": 0.65, "charge": -0.99, "hydrogen_bonds_accepted": 0, "angle_from_the_leaving_atom": 119}, {"atoms": "Al2–O4", "group": "OH₂", "length_ang": 1.916, "bond_order": 0.35, "charge": -0.7, "hydrogen_bonds_accepted": 0, "angle_from_the_leaving_atom": 108}], "highest_filled_eV": -8.032, "lowest_empty_eV": 0.6}, "etchant_with_its_waters": {"molecules": "H₃O⁺ + 3 H₂O", "highest_filled_eV": -12.24, "imaginary_modes_counted_as_real_per_cm": ["30i"]}}, "mechanism": "hydrolysis, in which the metal's uptake of water isn't counted as a step of its own", "lowest_path_found": [{"point": "the reactants' complex", "molecules": "AlSbH₇O₃⁺ + 4 H₂O", "free_energy_at_25_C_kJ_per_mol": {"ωB97M-V": -9.8, "PBE0-D3(BJ)": -19.5, "r²SCAN-D4": -17.8, "LC-ωPBE-D3(BJ)": -9.9, "ωB97M-V in C-PCM": -13.5}, "energy_without_thermal_terms_by_ωB97M-V_kJ_per_mol": -81.6, "centre": "Al2", "centre's_charge": 1.26, "centre's_neighbours": [{"atoms": "Al2–Sb5", "group": "SbH₂, which leaves", "length_ang": 2.652, "bond_order": 0.94, "charge": 0.01}, {"atoms": "Al2–O1", "group": "OH", "length_ang": 1.752, "bond_order": 0.62, "charge": -0.93, "hydrogen_bonds_accepted": 1, "angle_from_the_leaving_atom": 120}, {"atoms": "Al2–O3", "group": "OH₂", "length_ang": 1.849, "bond_order": 0.43, "charge": -0.74, "hydrogen_bonds_accepted": 0, "angle_from_the_leaving_atom": 110}, {"atoms": "Al2–O4", "group": "OH₂", "length_ang": 1.825, "bond_order": 0.46, "charge": -0.76, "hydrogen_bonds_accepted": 0, "angle_from_the_leaving_atom": 113}]}, {"point": "saddle 1", "what": "Between the two ends of its descents, Al2–Sb5 breaks.", "unstable_mode_per_cm": "77i", "that_mode_mostly_changes": ["Al2–Sb5"], "free_energy_at_25_C_kJ_per_mol": {"ωB97M-V": 13.8, "PBE0-D3(BJ)": 22.3, "r²SCAN-D4": 15.3, "LC-ωPBE-D3(BJ)": 26.6, "ωB97M-V in C-PCM": 15.6}, "energy_without_thermal_terms_by_ωB97M-V_kJ_per_mol": -63.4, "centre": "Al2", "centre's_charge": 1.48, "centre's_neighbours": [{"atoms": "Al2–Sb5", "group": "SbH₂, which leaves", "length_ang": 3.571, "bond_order": 0.24, "charge": -0.43}, {"atoms": "Al2–O1", "group": "OH₂", "length_ang": 1.946, "bond_order": 0.35, "charge": -0.69, "hydrogen_bonds_accepted": 0, "angle_from_the_leaving_atom": 75}, {"atoms": "Al2–O4", "group": "OH₂", "length_ang": 1.875, "bond_order": 0.41, "charge": -0.73, "hydrogen_bonds_accepted": 0, "angle_from_the_leaving_atom": 84}, {"atoms": "Al2–O7", "group": "OH", "length_ang": 1.743, "bond_order": 0.65, "charge": -0.99, "hydrogen_bonds_accepted": 0, "angle_from_the_leaving_atom": 169}, {"atoms": "Al2–O8", "group": "OH₂", "length_ang": 1.896, "bond_order": 0.38, "charge": -0.71, "hydrogen_bonds_accepted": 0, "angle_from_the_leaving_atom": 79}, {"atoms": "Al2–O9", "group": "OH₂", "length_ang": 1.934, "bond_order": 0.34, "charge": -0.7, "hydrogen_bonds_accepted": 0, "angle_from_the_leaving_atom": 73}]}, {"point": "intermediate 1", "what": "an intermediate with the bond broken, and no new group other than water on the metal", "molecules": "AlH₁₁O₆²⁺ + SbH₂⁻ + H₂O", "free_energy_at_25_C_kJ_per_mol": {"ωB97M-V": -21.6, "PBE0-D3(BJ)": -9.5, "r²SCAN-D4": -26.1, "LC-ωPBE-D3(BJ)": -7.7, "ωB97M-V in C-PCM": -17.4}, "energy_without_thermal_terms_by_ωB97M-V_kJ_per_mol": -108.9, "centre": "Al2", "centre's_charge": 1.51, "centre's_neighbours": [{"atoms": "Al2–Sb5", "group": "SbH₂, which leaves", "length_ang": 4.459, "bond_order": 0, "charge": -0.45}, {"atoms": "Al2–O1", "group": "OH₂", "length_ang": 1.959, "bond_order": 0.35, "charge": -0.69, "hydrogen_bonds_accepted": 0, "angle_from_the_leaving_atom": 56}, {"atoms": "Al2–O3", "group": "OH₂", "length_ang": 1.943, "bond_order": 0.36, "charge": -0.71, "hydrogen_bonds_accepted": 0, "angle_from_the_leaving_atom": 119}, {"atoms": "Al2–O4", "group": "OH₂", "length_ang": 1.962, "bond_order": 0.34, "charge": -0.69, "hydrogen_bonds_accepted": 0, "angle_from_the_leaving_atom": 57}, {"atoms": "Al2–O7", "group": "OH", "length_ang": 1.789, "bond_order": 0.56, "charge": -0.95, "hydrogen_bonds_accepted": 1, "angle_from_the_leaving_atom": 135}, {"atoms": "Al2–O8", "group": "OH₂", "length_ang": 1.918, "bond_order": 0.38, "charge": -0.71, "hydrogen_bonds_accepted": 0, "angle_from_the_leaving_atom": 47}, {"atoms": "Al2–O9", "group": "OH₂", "length_ang": 1.963, "bond_order": 0.34, "charge": -0.69, "hydrogen_bonds_accepted": 0, "angle_from_the_leaving_atom": 119}]}, {"point": "saddle 2", "what": "Between the two ends of its descents, H22 moves from O8 to Sb5.", "unstable_mode_per_cm": "1279i", "that_mode_mostly_changes": ["O8–H22", "Sb5–H22"], "free_energy_at_25_C_kJ_per_mol": {"ωB97M-V": -13.0, "PBE0-D3(BJ)": -4.5, "r²SCAN-D4": -28.1, "LC-ωPBE-D3(BJ)": -1.9, "ωB97M-V in C-PCM": -15.3}, "energy_without_thermal_terms_by_ωB97M-V_kJ_per_mol": -86.0, "centre": "Al2", "centre's_charge": 1.5, "centre's_neighbours": [{"atoms": "Al2–Sb5", "group": "SbH₃, which leaves", "length_ang": 4.379, "bond_order": 0, "charge": -0.14}, {"atoms": "Al2–O1", "group": "OH₂", "length_ang": 1.975, "bond_order": 0.34, "charge": -0.68, "hydrogen_bonds_accepted": 0, "angle_from_the_leaving_atom": 59}, {"atoms": "Al2–O3", "group": "OH₂", "length_ang": 1.96, "bond_order": 0.35, "charge": -0.71, "hydrogen_bonds_accepted": 0, "angle_from_the_leaving_atom": 118}, {"atoms": "Al2–O4", "group": "OH₂", "length_ang": 1.978, "bond_order": 0.33, "charge": -0.69, "hydrogen_bonds_accepted": 0, "angle_from_the_leaving_atom": 60}, {"atoms": "Al2–O7", "group": "OH", "length_ang": 1.8, "bond_order": 0.54, "charge": -0.95, "hydrogen_bonds_accepted": 1, "angle_from_the_leaving_atom": 137}, {"atoms": "Al2–O8", "group": "OH", "length_ang": 1.85, "bond_order": 0.45, "charge": -0.82, "hydrogen_bonds_accepted": 1, "angle_from_the_leaving_atom": 43}, {"atoms": "Al2–O9", "group": "OH₂", "length_ang": 1.98, "bond_order": 0.33, "charge": -0.69, "hydrogen_bonds_accepted": 0, "angle_from_the_leaving_atom": 118}], "other_changing_bonds": [{"atoms": "Sb5–H22", "length_ang": 1.987, "bond_order": 0.59}, {"atoms": "O8–H22", "length_ang": 1.291, "bond_order": 0.35}]}, {"point": "the products' complex", "molecules": "AlH₈O₅⁺ + SbH₃ + 2 H₂O", "free_energy_at_25_C_kJ_per_mol": {"ωB97M-V": -84.1, "PBE0-D3(BJ)": -66.9, "r²SCAN-D4": -84.7, "LC-ωPBE-D3(BJ)": -74.4, "ωB97M-V in C-PCM": -68.3}, "energy_without_thermal_terms_by_ωB97M-V_kJ_per_mol": -157.5, "centre": "Al2", "centre's_charge": 1.53, "centre's_neighbours": [{"atoms": "Al2–Sb5", "group": "SbH₃, which leaves", "length_ang": 4.332, "bond_order": 0, "charge": 0.35}, {"atoms": "Al2–O1", "group": "OH₂", "length_ang": 1.965, "bond_order": 0.34, "charge": -0.71, "hydrogen_bonds_accepted": 0}, {"atoms": "Al2–O3", "group": "OH₂", "length_ang": 1.871, "bond_order": 0.4, "charge": -0.73, "hydrogen_bonds_accepted": 0}, {"atoms": "Al2–O4", "group": "OH", "length_ang": 1.748, "bond_order": 0.65, "charge": -0.99, "hydrogen_bonds_accepted": 0}, {"atoms": "Al2–O7", "group": "OH", "length_ang": 1.766, "bond_order": 0.59, "charge": -0.94, "hydrogen_bonds_accepted": 1}, {"atoms": "Al2–O8", "group": "OH₂", "length_ang": 1.983, "bond_order": 0.33, "charge": -0.69, "hydrogen_bonds_accepted": 0}]}], "barrier": {"at_25_C_kJ_per_mol": {"ωB97M-V": 23.6, "PBE0-D3(BJ)": 41.8, "r²SCAN-D4": 33.1, "LC-ωPBE-D3(BJ)": 36.5, "ωB97M-V in C-PCM": 29.1}, "range_over_the_methods_kJ_per_mol": 18.2, "that_range_as_percent_of_ωB97M-V's_barrier": 77, "by_ωB97M-V_it_runs": "from the reactants' complex to saddle 1", "its_parts_by_ωB97M-V_kJ_per_mol": {"energy_in_a_vacuum": 90.4, "the_continuum": -72.3, "zero_point_energy": 2.8, "thermal_enthalpy": -1.6, "minus_T_times_entropy": 4.2}, "the_same_rise_by_the_structures'_B3LYP-D4_kJ_per_mol": 53.4}, "rates": [{"celsius": 25, "barrier_by_ωB97M-V_kJ_per_mol": 23.6, "log10_of_the_rate_per_second_with_1_mol_per_L_of_etchant": {"ωB97M-V": 8.7, "PBE0-D3(BJ)": 5.5, "r²SCAN-D4": 7.0, "LC-ωPBE-D3(BJ)": 6.4, "ωB97M-V in C-PCM": 7.7}}, {"celsius": 80, "barrier_by_ωB97M-V_kJ_per_mol": 25.6, "log10_of_the_rate_per_second_with_1_mol_per_L_of_etchant": {"ωB97M-V": 9.1, "PBE0-D3(BJ)": 6.6, "r²SCAN-D4": 7.9, "LC-ωPBE-D3(BJ)": 7.2, "ωB97M-V in C-PCM": 8.5}}, {"celsius": 160, "barrier_by_ωB97M-V_kJ_per_mol": 42.4, "log10_of_the_rate_per_second_with_1_mol_per_L_of_etchant": {"ωB97M-V": 7.8, "PBE0-D3(BJ)": 6.8, "r²SCAN-D4": 7.7, "LC-ωPBE-D3(BJ)": 6.3, "ωB97M-V in C-PCM": 7.6}}], "net_reaction": {"about": "That bond's reaction with the neutral reagent, between separate molecules in the continuum with no explicit water, each at 1 mol/L but for water, which is pure. Against eight measured equilibria, ωB97M-V's net reactions are 28 kJ/mol (109%) too favourable for the four in which HF replaces a borate's OH, and 6 (47%) off on average for the rest.", "smiles": "O + [OH][Al]([OH])(<-[OH2])[SbH2] >> [OH][Al]([OH])([OH])<-[OH2] + [SbH3]", "free_energy_at_25_C_kJ_per_mol": {"ωB97M-V": -87.1, "PBE0-D3(BJ)": -72.1, "r²SCAN-D4": -87.2, "LC-ωPBE-D3(BJ)": -78.2, "CCSD(T)": -83.8, "ωB97M-V in C-PCM": -84.8}, "energy_without_thermal_terms_by_ωB97M-V_kJ_per_mol": -67.0}, "other_saddles_or_held_points": {"about": "These are the structures' own B3LYP-D4 energies, with no thermal terms, above the reactants' complex. None is on the paths above.", "list": [{"between": ["the reactants' complex", "the products' complex"], "is_a_saddle": true, "energy_kJ_per_mol": 83.2, "changing_bonds_ang": ["Al–Sb 2.86", "Sb–H 1.99", "O–H 1.24"]}]}, "starts_in_the_search": 9930, "series": ["Al(OH)₂(H₂O) bound to an element of group V, in which what changes is the group that leaves", "M(OH)₂(H₂O)–SbH₂, in which what changes is the element M", "Al(OH)₂(H₂O)–SbH₂ with each etchant"], "structures_ang": {"the separate cluster": ["O 2.089 0.196 0.515", "Al 0.450 0.188 -0.092", "O 0.318 0.908 -1.678", "O -0.351 1.629 0.884", "Sb -0.935 -2.030 0.450", "H 2.297 -0.392 1.254", "H 0.260 0.312 -2.437", "H -1.242 1.931 0.632", "H -0.315 1.627 1.857", "H -0.281 -2.863 -0.909", "H -2.290 -1.507 -0.477"], "the reactants' complex": ["O -1.443 -1.064 0.551", "Al 0.268 -0.802 0.821", "O 0.336 0.709 1.885", "O 0.907 -0.191 -0.776", "Sb 1.769 -2.721 1.869", "O -1.333 2.566 1.464", "O 2.369 -1.899 -2.103", "O -0.571 1.332 -2.236", "O -2.598 1.132 -0.438", "H -1.950 -1.504 1.248", "H 1.192 1.078 2.157", "H 0.356 0.425 -1.377", "H 1.482 -0.803 -1.338", "H 3.212 -1.843 1.535", "H 1.880 -3.547 0.360", "H -1.890 2.744 2.238", "H 2.492 -2.590 -1.428", "H -1.932 2.153 0.789", "H 3.266 -1.585 -2.303", "H -0.339 1.492 1.748", "H -1.391 1.368 -1.682", "H -0.243 2.244 -2.277", "H -2.296 0.251 -0.078", "H -3.545 1.055 -0.627"], "saddle 1": ["O 1.036 -1.149 -2.113", "Al 0.535 -0.911 -0.247", "O -1.345 1.290 2.463", "O 0.511 -0.188 1.482", "Sb 2.692 1.839 -0.979", "O -3.051 0.701 0.387", "O -0.414 -2.372 -0.169", "O -0.710 0.401 -0.813", "O 2.331 -1.479 0.193", "H 1.644 -0.439 -2.415", "H -1.648 0.994 3.336", "H 1.065 -0.551 2.190", "H -0.226 0.391 1.891", "H 2.640 1.413 -2.660", "H 1.105 2.531 -1.107", "H 0.299 -1.171 -2.750", "H -3.627 1.379 -0.003", "H -2.098 1.128 1.850", "H -0.824 -2.589 0.677", "H -3.589 -0.106 0.429", "H -0.329 1.288 -0.970", "H -1.602 0.512 -0.363", "H 2.700 -2.221 -0.321", "H 2.904 -0.692 0.012"], "intermediate 1": ["O -1.666 0.752 0.655", "Al 0.161 0.203 0.211", "O 1.949 -0.224 -0.418", "O -0.520 -1.368 -0.745", "Sb -3.157 0.408 -2.760", "O 2.860 -1.669 1.575", "O 0.418 -0.671 1.751", "O -0.100 1.216 -1.397", "O 0.813 1.869 1.020", "H -2.358 0.688 -0.044", "H 2.493 -0.750 0.245", "H -1.271 -1.230 -1.368", "H -0.746 -2.141 -0.200", "H -3.853 0.522 -1.172", "H -2.806 -1.268 -2.462", "H 2.515 0.484 -0.766", "H 3.477 -1.233 2.183", "H -2.046 0.367 1.462", "H -0.308 -1.210 2.091", "H 1.947 -1.393 1.872", "H 0.604 1.219 -2.068", "H -0.980 1.065 -1.904", "H 1.166 2.580 0.459", "H 1.409 1.785 1.783"], "saddle 2": ["O -1.668 0.721 0.713", "Al 0.159 0.193 0.180", "O 1.961 -0.265 -0.441", "O -0.535 -1.424 -0.723", "Sb -3.029 0.561 -2.799", "O 2.918 -1.566 1.649", "O 0.434 -0.686 1.727", "O -0.149 1.169 -1.361", "O 0.842 1.840 1.041", "H -2.374 0.716 0.033", "H 2.526 -0.724 0.248", "H -1.265 -1.298 -1.364", "H -0.777 -2.182 -0.166", "H -3.825 0.660 -1.262", "H -2.798 -1.141 -2.567", "H 2.503 0.425 -0.854", "H 3.489 -1.065 2.251", "H -2.037 0.291 1.501", "H -0.267 -1.272 2.042", "H 1.980 -1.318 1.897", "H 0.521 1.124 -2.060", "H -1.265 0.972 -1.979", "H 1.233 2.531 0.482", "H 1.423 1.735 1.813"], "the products' complex": ["O -0.779 -2.019 1.051", "Al 0.655 -0.677 1.126", "O -0.670 0.641 1.213", "O 1.319 -1.294 2.622", "Sb 0.339 2.373 -1.934", "O -2.589 0.403 -0.480", "O 1.087 -1.129 -0.526", "O 1.967 0.804 1.266", "O -1.292 -1.738 -1.564", "H -1.479 -2.001 1.722", "H -1.462 0.570 0.563", "H 2.087 1.401 0.506", "H 0.956 -2.123 2.958", "H 0.459 3.015 -0.343", "H 1.870 1.603 -1.777", "H -2.249 -0.347 -1.024", "H -0.394 1.573 1.225", "H 2.854 0.580 1.593", "H 1.705 -0.546 -0.988", "H -0.325 -1.526 -1.453", "H -1.212 -2.104 0.162", "H 1.078 3.780 -2.596", "H -2.554 1.174 -1.068", "H -1.369 -2.413 -2.255"]}, "run_times": ["search by a learned potential (OrbMol-v2) plus a model of solvation (24 atoms): 842 s on 32 vCPUs (AMD EPYC).", "convergence of saddles, with the descents to their ends, by B3LYP-D4 in C-PCM water, in PySCF, 5 runs (24 atoms): 512 to 1,019 s each on 8 vCPUs (AMD EPYC, Intel Xeon).", "relaxation of the lowest candidates by B3LYP-D4 in C-PCM water, in PySCF, 7 runs (24 atoms): 37 to 1,211 s each on 8 vCPUs (AMD EPYC, Intel Xeon).", "search by a learned potential (OrbMol-v2) plus a model of solvation, 5 runs (11 to 24 atoms): 68 to 994 s each on 16 vCPUs (AMD EPYC, Intel Xeon).", "vibrations by B3LYP-D4 in C-PCM water, in PySCF, 7 runs (24 atoms): 508 to 727 s each on 16 vCPUs (AMD EPYC, Intel Xeon).", "def2-TZVPD single points in PySCF, in four functionals in SMD water, and in ωB97M-V also in C-PCM and a vacuum, 16 runs (3 to 24 atoms): 18 to 994 s each on 4 vCPUs (AMD EPYC, Intel Xeon).", "relaxation of the lowest candidates by B3LYP-D4 in C-PCM water, in PySCF, 5 runs (3 to 13 atoms): 12 to 148 s each on 4 vCPUs (AMD EPYC).", "vibrations by B3LYP-D4 in C-PCM water, in PySCF, 5 runs (3 to 13 atoms): 7 to 202 s each on 4 vCPUs (AMD EPYC, Intel Xeon).", "search by a learned potential (OrbMol-v2) plus a model of solvation, 3 runs (3 to 10 atoms): 10 to 229 s each on 4 vCPUs (AMD EPYC)."]}